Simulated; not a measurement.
{"fragment": "NH2", "formula": "H2N", "covered_by": "hfac*, 3 in the cell, or 1.7 a nm²", "abbreviations": {"hfac": "hexafluoroacetylacetonate, C5HO2F6"}, "face": "Rh(211)", "about": "Part of a network of reactions for the thermal atomic layer deposition of Rh on itself. The slab was cut from the crystal at rev-vdW-DF2's lattice (a = 3.811 Å), and is 8.4 Å thick, with its lowest 50% of atoms held. It has (111) terraces three atoms wide, between (100) steps. In rev-vdW-DF2's tests of this slab with Cl, CO and an adatom, a finer k-mesh than the energies' moved an energy of adsorption by up to 0.02 eV (1.3%), a wider cell (where the site was the same) by 0.006 eV (0.4%), and more held layers by 0.03 eV (1.7%), where the percentages are of those energies' mean size. The clean slab has no moment in rev-vdW-DF2, but r²SCAN+rVV10 has a magnetic state that is 2 meV an atom lower, which isn't used.", "method": "Plane-wave PAW DFT in our DFT code. rev-vdW-DF2 made the structures and vibrations, from starts that learned potentials proposed, and r²SCAN+rVV10, optB88-vdW and RPBE are single points on those structures. optB88-vdW is close kin to rev-vdW-DF2, so their agreement shows little. RPBE has no dispersion, so it binds large fragments too weakly, to the slab and to each other. A star marks what is adsorbed. Energies are electronic, with no zero-point energy unless they say so. PET-MAD ran with D3 dispersion. The slab is Rh120, with its lowest 60 atoms held, in a cell of 1.78 nm² by 27.5 Å, with a dipole correction. Its k-mesh is 2×2 shifted for structures and 2×2 shifted for energies, which are extrapolated from a Gaussian smearing of 0.2 eV. Each energy had a search for lower electronic states. rev-vdW-DF2's also tested for a magnet, and the other methods have spin only where it found one. In a bond or a structure the slab's atoms are marked (s) and the layer's (l), and z is from the slab's highest atom under the layer alone. Atoms count as bonded within 1.22 times the sum of their covalent radii plus 0.1 Å, and hollows of different stacking aren't told apart. Wavenumbers are with the slab held still, so by the reduced mass the stretch of a bond to one of its atoms is too low, by up to about half where that atom is much the lighter. The layer is held still too, so the stretch of a heavy atom's bond to one of its light atoms can be several times too low. The layer's copies are spectators, and whatever the equation names is added to them. Every structure has that same count, which stay whole on the slab but are arranged anew, and its energy is taken against the layer alone, as its own search arranged it, which needn't be the lowest way. What is added can squeeze the spectators into the rest of a small cell, which can cost more than on a wide face at this coverage. Only a metal atom that is added, bare or in a complex, may bond to spectators, and not if one of its ligands is their like. Any other bond to one counts as another species, and so as another step. Whether such a layer would form, or last at a process's temperature, isn't tested here.", "the_layer_alone_in_rev-vdW-DF2": {"copies_by_their_bonds": {"C to 1 Rh (×2); O to 1 Rh (×2)": 3}}, "known_errors": ["Against 9 binding energies of H, O and small molecules on Ru, Rh and Ir, derived from measurements, the mean absolute error was 0.33 eV (29% of the mean size) in rev-vdW-DF2, 0.49 (43%) in r²SCAN+rVV10, 0.33 (29%) in optB88-vdW and 0.29 (25%) in RPBE. In rev-vdW-DF2, all of them were too strong. RPBE's error is mostly that of NH₃ and two alkanes, which it binds too weakly or not at all. In rev-vdW-DF2, 7 differences between them of over 0.2 eV (0.61 on average) were 25% off, and 100% had the right sign. So rev-vdW-DF2 missed our pass mark (0.2 eV and 25%, with differences under 50% off and 85% right in sign). Trends between faces are barely tested. No measured case had a halogen, a precursor or a large ligand, or was on Mo or a compound.", "That check is of clean faces. Among spectators only two values were checked, water's binding among O on Ru and CO's barrier to burning among O on Rh (with 0.44 of a layer, against the measured 0.5), and the mean absolute error was 0.18 eV (20% of the mean size) in rev-vdW-DF2, 0.33 (37%) in r²SCAN+rVV10, 0.18 (21%) in optB88-vdW and 0.27 (30%) in RPBE. These are too few for a pass.", "A lower arrangement may exist. A fragment that is no step's reactant has seldom had such a start.", "Of 161 random states and tops on covered faces, a search twice as long from another seed found one lower by over 0.1 eV for 29 (18%), by 1.12 eV at most, and only a higher one for 25. It found one for 1 of the 2 that had none.", "In 14 random cases with no spin in the narrower cells, VASP's r²SCAN+rVV10 gave the saddles' heights over their two ends within 0.008 eV of this program's on average (1.0% of their mean size), and 0.04 eV at worst."], "search": "The learned potential PET-MAD relaxed 66 starts, and then 32 changes to the lowest. Some were set aside, as it bonded to a spectator (5 starts); a spectator broke up (1 start). Another learned potential relaxed the lowest again. DFT relaxed 4 of the proposed structures.", "reaction": "NH3(g) → NH2* + 0.5 H2(g)", "its_energy_eV": {"covered": {"rev-vdW-DF2": -1.08, "r²SCAN+rVV10": -1.13, "optB88-vdW": -1.1, "RPBE": -0.59, "range": "0.54 eV, 55% of their mean size (0.05 eV without RPBE)", "signs": "agree"}, "clean": {"rev-vdW-DF2": -0.99, "r²SCAN+rVV10": -1.08, "optB88-vdW": -1.0, "RPBE": -0.52}}, "rise_from_the_clean_face_eV": {"rev-vdW-DF2": -0.09, "r²SCAN+rVV10": -0.06, "optB88-vdW": -0.1, "RPBE": -0.07, "range": "0.04 eV, of values near zero (0.04 eV without RPBE)", "signs": "agree"}, "in_rev-vdW-DF2": {"bonded": "N to 2 Rh", "bonded_on_the_clean_face": "N to 2 Rh", "bonds_to_the_slab_Å": {"N1–Rh(s)": [2.04, 2.05]}, "own_bonds_Å": {"N1–H2": 1.02, "N1–H3": 1.02}, "bader_charge_e": -0.2, "bader_charges_e": {"N1": -0.99, "H2": 0.39, "H3": 0.4}, "work_function_eV": {"the_layer_alone": 5.8, "with_it": 5.64}, "wavenumbers_cm-1": "107 343 494 637 684 744 1483 3348 3441", "to_the_nearest_spectators_Å": ["H3–F(l) 2.25", "H2–F(l) 3.73", "N1–O(l) 4.37"], "structure_Å": "N1 0.00 0.00 1.50; H2 -0.75 -0.15 2.18; H3 0.88 0.17 1.99; Rh(s) -0.45 1.27 -0.04; Rh(s) 0.07 -1.33 -0.04; F(l) 2.87 0.73 2.91; F(l) -3.19 -2.97 1.95; O(l) 0.41 -4.32 2.00"}, "notes": ["Some of the clean face's values are from a cell of another width."], "run_times": ["a search for a fragment's layers with the learned potential PET-MAD (218 atoms): 7,872 s on 16 vCPUs (AMD EPYC).", "anneals by molecular dynamics, and relaxations with a learned potential, and not DFT (162 atoms): 142 s on one shared H100.", "relaxations with a learned potential, and not DFT, 2 runs (162 to 165 atoms): 2 to 3 s each on one shared H100.", "rev-vdW-DF2 relaxation of a slab in our DFT code, 9 runs (162 to 165 atoms): 321 to 1,444 s each on 16 vCPUs (AMD EPYC, Intel Xeon).", "rev-vdW-DF2 single point on a slab in our DFT code, with a search for lower electronic states, 3 runs (162 to 165 atoms): 86 to 1,029 s each on 16 vCPUs (AMD EPYC).", "a search for a fragment's poses with the learned potential PET-MAD (123 atoms): 302 s on 16 vCPUs (Intel Xeon).", "a search for a fragment's poses among spectators with the learned potential PET-MAD (165 atoms): 737 s on 16 vCPUs (AMD EPYC).", "r²SCAN+rVV10 single point on a slab in our DFT code, with a search for lower electronic states, 2 runs (162 to 165 atoms): 538 to 885 s each on 16 vCPUs (AMD EPYC, Intel Xeon).", "optB88-vdW single point on a slab in our DFT code, with a search for lower electronic states, 2 runs (162 to 165 atoms): 151 to 284 s each on 16 vCPUs (AMD EPYC, Intel Xeon).", "RPBE single point on a slab in our DFT code, with a search for lower electronic states, 2 runs (162 to 165 atoms): 92 to 122 s each on 16 vCPUs (AMD EPYC, Intel Xeon).", "rev-vdW-DF2 force constants of an adsorbate by finite differences in our DFT code (165 atoms): 2,065 s on 16 vCPUs (Intel Xeon)."]}